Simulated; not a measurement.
{"material": "amorphous SiO₂/largely crystalline HfO₂ with an oxide layer of 75% Be and 25% Tb", "family": "dipole layers between amorphous silica and largely crystalline hafnia", "design": {"dopant": "Be", "codopant": "Tb", "share": 25}, "added_cations_1e14_per_cm2": {"Be": 5.44, "Tb": 1.81}, "method": "Learned potentials made this structure. NEP89 quenched the two films, and PET-MAD relaxed them, and then, with every mass set to 25 u, melted the middle of the stack at 5000 K, held it at 3200 K for 4.5 ps, cooled it to 1400 K in 9 ps and then to 100 K, and relaxed it. r²SCAN in our DFT code at 500 eV (PAW, Γ point, dipole correction) then relaxed it for up to 12 steps, towards 0.12 eV/Å. Atoms tagged 0 stayed where the potentials put them, and those tagged 2 moved as one body. The undoped stacks' and crystalline oxides' values were calculated beforehand in our DFT code, with the same PAW files. A threshold shift is the vacuum step of a blank, which is the same stack with a layer of HfO₂, less this stack's. The learned potential is poor for open 4f shells, so it melted Y in place of Tb, and only the DFT relaxation tells the two apart. There Tb is trivalent, with its 4f electrons held in the core, so their levels are left out of the gap.", "check_against_measurements": "This method missed its check: for six elements, differences between mean shifts were 0.32 V off, where 0.25 was allowed and predicting no change gives 0.44. That supports a large change's direction, and not its size. The other quantities are unchecked. No measured shift was compared for Be. No measured shift was compared for Tb.", "limits": "There is no silicon channel, gate metal or fixed charge, and the layer was put at the interface by hand. The potentials have no explicit long-range electrostatics. PET-MAD's energies favour large dipoles more than r²SCAN's do, so it probably exaggerates differences between layers. The slab's free faces can set its gap. The melt's height is fixed by an assumed volume for each oxide, which the added thickness mostly repeats.", "note": "This is one small glass. Its step scatters from glass to glass by 0.6 to 1.2 V, depending on the layer, so only the mean of many is a prediction. A state's shares are as our DFT code divides it among the atoms, and another division would give other shares.", "caution": "Some of these results are doubtful; see the notes after them.", "zero_of_the_shifts": "The blank only adds HfO₂ to HfO₂, which should shift nothing, yet its vacuum step lies 0.26 ± 0.05 V from that of the stack with no layer, for an unknown cause. So the zero of these shifts is unsure by about that much, and those from the blank were mostly more negative than the measured ones. This layer's mean shift is negative from the blank and positive from the stack with no layer, so the calculation doesn't show which way it moves a threshold.", "threshold_shift_of_all_cells_V": {"mean": -0.131, "standard_error": 0.073, "cells": 128, "mean_from_the_stack_with_no_layer": 0.133}, "r2SCAN": {"vacuum_step_hafnia_less_silica_eV": -1.611, "slab_gap_eV": 4.249, "highest_filled_state_shares": {"O": 0.95, "Si": 0.0, "Hf": 0.05, "Be": 0.0, "Tb": 0.0}, "lowest_empty_state_shares": {"O": 0.42, "Si": 0.0, "Hf": 0.57, "Be": 0.01, "Tb": 0.01}, "threshold_shift_V": 0.228, "largest_force_left_eV_per_angstrom": 0.884, "dopants": {"Be": {"effective_coordination_number": 3.14, "oxygen_bond_angstrom": 1.565, "share_of_its_oxygens_on_Si": 0.61, "share_of_its_oxygens_on_Hf": 0.56}, "Tb": {"effective_coordination_number": 5.32, "oxygen_bond_angstrom": 2.323, "share_of_its_oxygens_on_Si": 0.42, "share_of_its_oxygens_on_Hf": 0.58}}, "Si_O_Si_bridges": 42, "oxygens_on_one_Si": 12, "O_O_bonds": 0}, "structure_from_the_learned_potentials": {"cell_angstrom": [10.5, 10.5, 28.0], "elements": "O O O O O O O O Si O Si O O O Si O Si O O Si O Si O O Si Si Si O O O Si O O O Si O Si O O O Si O O O O O O O O Si Si Si Si O Si O O O O Si O O Si O Si O Si O O O Si Si Hf O O Hf Hf O O O O Hf O O O O O Hf O Hf O O O O Hf O O Hf O Hf O Hf O O O O O O Hf O O O O Hf Hf Hf O Hf O O Hf O O O Hf O Hf O O O Hf Hf O O Hf O Hf O O O Hf O Hf O O O Be Be Be O O Be O Tb Be O O O Be Tb O", "tags": "00101010110110110010100000011110010101010110100010100010111100111010101121212222121221211112112121121212221122221211212211212212212211211112121111111111111111111", "positions_angstrom": [[5.346, 7.885, 5.545], [6.791, 5.822, 5.946], [5.048, 0.225, 10.859], [0.037, 2.566, 6.761], [6.159, 8.169, 10.11], [3.437, 4.273, 8.18], [8.776, 5.185, 12.313], [1.665, 0.792, 5.793], [4.906, 8.088, 13.897], [6.928, 1.932, 10.087], [1.586, 2.216, 6.555], [7.377, 5.194, 10.03], [1.395, 9.715, 9.798], [2.336, 8.826, 7.291], [7.88, 0.695, 9.585], [2.104, 3.113, 10.379], [7.77, 0.373, 6.394], [4.191, 5.452, 5.921], [6.224, 5.867, 12.252], [1.474, 7.513, 7.768], [4.974, 2.698, 11.871], [8.383, 5.905, 6.215], [7.542, 0.557, 7.989], [5.347, 9.317, 7.741], [9.937, 8.491, 6.005], [5.214, 8.133, 8.856], [2.143, 9.734, 5.93], [0.201, 3.429, 12.033], [5.518, 8.855, 12.575], [3.802, 8.464, 9.6], [0.182, 10.421, 10.601], [5.153, 6.782, 7.941], [8.458, 3.424, 8.08], [2.379, 2.326, 13.086], [2.932, 2.97, 8.995], [3.506, 8.741, 14.469], [5.375, 6.476, 6.344], [8.15, 7.477, 11.374], [8.534, 5.994, 7.84], [2.364, 8.152, 11.774], [9.028, 3.075, 6.582], [2.36, 0.564, 15.365], [9.885, 4.846, 9.903], [8.937, 9.77, 6.095], [0.544, 6.016, 12.254], [9.098, 7.178, 5.468], [3.725, 9.862, 5.489], [1.899, 6.135, 6.988], [9.51, 0.649, 9.709], [8.52, 4.809, 8.951], [6.004, 9.444, 11.135], [2.922, 4.879, 6.749], [5.168, 9.394, 6.113], [10.449, 7.977, 7.459], [8.867, 8.565, 12.33], [0.84, 8.941, 5.226], [7.485, 10.064, 10.733], [0.868, 1.017, 11.514], [10.071, 9.273, 11.573], [1.488, 2.468, 11.789], [6.382, 10.398, 5.68], [2.355, 1.893, 7.941], [2.314, 8.411, 10.202], [4.375, 2.306, 9.399], [5.436, 2.556, 13.435], [8.192, 1.866, 5.886], [5.353, 1.821, 10.559], [2.261, 3.598, 5.957], [1.622, 7.2, 9.341], [8.988, 4.465, 5.73], [10.21, 4.842, 11.499], [7.553, 5.957, 11.462], [4.073, 2.455, 22.349], [1.14, 2.53, 17.121], [2.784, 4.208, 22.719], [2.904, 5.976, 18.56], [1.407, 4.207, 21.249], [0.285, 9.457, 20.952], [8.065, 5.95, 20.758], [8.059, 9.452, 20.758], [1.403, 6.204, 17.149], [4.069, 9.455, 22.35], [4.247, 6.575, 13.598], [5.538, 5.956, 20.951], [5.223, 7.705, 22.77], [3.788, 4.053, 17.983], [2.811, 9.455, 20.766], [4.285, 4.333, 16.009], [7.332, 0.399, 15.288], [8.173, 6.102, 18.723], [6.896, 1.897, 13.284], [8.029, 7.704, 22.71], [6.943, 0.5, 18.916], [4.008, 1.004, 18.357], [1.406, 7.708, 21.251], [8.765, 2.43, 16.458], [2.778, 0.705, 22.721], [3.163, 9.571, 18.628], [1.736, 7.769, 19.159], [4.075, 5.955, 22.347], [9.966, 9.956, 17.92], [6.658, 4.207, 21.244], [4.436, 9.453, 16.836], [10.47, 7.708, 22.774], [5.225, 4.206, 22.771], [2.781, 7.708, 22.722], [9.373, 4.937, 17.534], [6.923, 5.923, 17.042], [9.318, 9.455, 22.342], [2.815, 5.959, 20.765], [0.287, 2.457, 20.953], [5.534, 9.457, 20.954], [4.209, 6.214, 16.644], [9.32, 2.456, 22.342], [2.577, 2.514, 18.669], [0.767, 0.592, 16.697], [5.221, 0.706, 22.773], [0.577, 4.53, 16.322], [8.028, 0.708, 22.707], [10.468, 0.706, 22.771], [8.27, 8.914, 15.216], [7.214, 9.051, 16.996], [8.031, 4.208, 22.72], [6.836, 7.704, 19.061], [6.651, 0.707, 21.241], [8.062, 2.464, 20.759], [8.202, 9.455, 18.723], [0.29, 5.958, 20.958], [10.472, 4.205, 22.773], [1.642, 4.317, 19.179], [1.404, 0.707, 21.249], [9.319, 5.954, 22.344], [9.335, 7.656, 13.63], [5.846, 3.002, 16.587], [6.654, 7.707, 21.241], [1.632, 0.621, 18.999], [0.354, 7.979, 17.618], [6.136, 7.993, 14.981], [10.367, 5.329, 14.726], [2.813, 2.453, 20.767], [5.626, 7.613, 17.202], [5.535, 2.457, 20.953], [7.552, 3.823, 17.173], [5.265, 4.12, 14.062], [4.506, 1.7, 14.462], [4.19, 7.69, 18.697], [2.966, 1.539, 14.256], [7.332, 0.556, 13.732], [9.769, 6.077, 13.513], [2.438, 4.254, 15.465], [9.782, 0.139, 15.396], [5.231, 5.423, 13.214], [9.561, 7.803, 16.166], [2.057, 7.074, 13.463], [3.16, 9.676, 15.714], [9.442, 7.641, 18.98], [7.179, 4.248, 19.058], [8.017, 9.681, 13.227], [8.644, 1.166, 15.669], [5.778, 0.765, 17.025], [1.896, 9.282, 16.96]]}, "structure_after_r2SCAN": {"cell_angstrom": [10.5, 10.5, 28.0], "elements": "O O O O O O O O Si O Si O O O Si O Si O O Si O Si O O Si Si Si O O O Si O O O Si O Si O O O Si O O O O O O O O Si Si Si Si O Si O O O O Si O O Si O Si O Si O O O Si Si Hf O O Hf Hf O O O O Hf O O O O O Hf O Hf O O O O Hf O O Hf O Hf O Hf O O O O O O Hf O O O O Hf Hf Hf O Hf O O Hf O O O Hf O Hf O O O Hf Hf O O Hf O Hf O O O Hf O Hf O O O Be Be Be O O Be O Tb Be O O O Be Tb O", "tags": "00101010110110110010100000011110010101010110100010100010111100111010101121212222121221211112112121121212221122221211212211212212212211211112121111111111111111111", "positions_angstrom": [[5.346, 7.885, 5.545], [6.791, 5.822, 5.946], [5.168, 0.296, 10.744], [0.037, 2.566, 6.761], [6.305, 8.271, 9.975], [3.437, 4.273, 8.18], [8.817, 5.321, 12.283], [1.665, 0.792, 5.793], [5.031, 8.179, 13.754], [7.048, 1.999, 9.997], [1.586, 2.216, 6.555], [7.397, 5.238, 10.011], [1.56, 9.84, 9.799], [2.336, 8.826, 7.291], [8.001, 0.751, 9.541], [2.114, 3.182, 10.349], [7.77, 0.373, 6.394], [4.191, 5.452, 5.921], [6.226, 6.135, 12.035], [1.474, 7.513, 7.768], [5.214, 2.814, 11.711], [8.383, 5.905, 6.215], [7.542, 0.557, 7.989], [5.347, 9.317, 7.741], [9.937, 8.491, 6.005], [5.214, 8.133, 8.856], [2.143, 9.734, 5.93], [0.325, 3.599, 12.102], [5.668, 8.912, 12.439], [3.869, 8.423, 9.696], [0.311, 10.527, 10.55], [5.153, 6.782, 7.941], [8.458, 3.424, 8.08], [2.632, 2.461, 12.944], [2.932, 2.97, 8.995], [3.724, 8.922, 14.353], [5.375, 6.476, 6.344], [8.245, 7.613, 11.333], [8.534, 5.994, 7.84], [2.375, 8.255, 11.848], [9.028, 3.075, 6.582], [2.916, 0.83, 15.158], [9.891, 4.842, 9.894], [8.937, 9.77, 6.095], [0.573, 6.206, 12.162], [9.098, 7.178, 5.468], [3.725, 9.862, 5.489], [1.899, 6.135, 6.988], [9.632, 0.716, 9.623], [8.52, 4.809, 8.951], [6.11, 9.512, 11.016], [2.922, 4.879, 6.749], [5.168, 9.394, 6.113], [10.449, 7.977, 7.459], [8.938, 8.75, 12.234], [0.84, 8.941, 5.226], [7.611, 10.143, 10.724], [0.867, 1.154, 11.54], [10.177, 9.343, 11.448], [1.561, 2.582, 11.782], [6.382, 10.398, 5.68], [2.355, 1.893, 7.941], [2.35, 8.445, 10.27], [4.398, 2.317, 9.333], [5.818, 2.79, 13.212], [8.192, 1.866, 5.886], [5.469, 1.876, 10.418], [2.261, 3.598, 5.957], [1.63, 7.284, 9.358], [8.988, 4.465, 5.73], [10.282, 4.973, 11.481], [7.624, 6.097, 11.386], [4.698, 2.88, 22.046], [1.678, 2.87, 16.856], [3.409, 4.633, 22.416], [3.444, 6.364, 18.253], [2.032, 4.632, 20.946], [0.91, 9.882, 20.65], [8.69, 6.375, 20.455], [8.684, 9.877, 20.455], [1.852, 6.478, 16.894], [4.694, 9.88, 22.047], [4.344, 6.654, 13.6], [6.163, 6.381, 20.648], [5.848, 8.13, 22.467], [4.216, 4.368, 17.528], [3.436, 9.88, 20.463], [4.617, 4.84, 15.618], [8.038, 0.904, 15.208], [8.705, 6.528, 18.444], [7.31, 2.217, 13.113], [8.654, 8.129, 22.408], [7.518, 0.834, 18.354], [4.552, 1.417, 18.09], [2.031, 8.133, 20.948], [9.458, 3.23, 15.934], [3.403, 1.13, 22.418], [3.815, 9.939, 18.38], [2.319, 8.156, 18.834], [4.7, 6.38, 22.044], [10.457, 10.247, 17.378], [7.283, 4.632, 20.941], [5.026, 9.84, 16.539], [11.095, 8.133, 22.471], [5.85, 4.631, 22.468], [3.406, 8.133, 22.419], [9.904, 5.366, 17.387], [7.455, 6.285, 16.727], [9.943, 9.88, 22.039], [3.44, 6.384, 20.462], [0.912, 2.883, 20.65], [6.159, 9.882, 20.651], [4.66, 6.611, 16.489], [9.945, 2.881, 22.04], [3.1, 2.892, 18.39], [1.39, 0.944, 16.432], [5.846, 1.132, 22.47], [0.892, 4.749, 16.097], [8.653, 1.133, 22.404], [11.093, 1.131, 22.468], [9.312, 9.528, 15.002], [8.107, 9.061, 16.512], [8.656, 4.634, 22.417], [7.434, 8.178, 18.738], [7.276, 1.132, 20.938], [8.687, 2.889, 20.456], [8.737, 9.805, 18.345], [0.915, 6.383, 20.655], [11.097, 4.63, 22.47], [2.242, 4.718, 18.906], [2.03, 1.132, 20.946], [9.944, 6.379, 22.042], [9.415, 7.884, 13.571], [6.318, 3.527, 16.183], [7.279, 8.132, 20.938], [2.166, 1.018, 18.733], [1.007, 8.286, 17.265], [6.276, 8.103, 14.783], [10.649, 5.786, 14.638], [3.438, 2.878, 20.464], [6.169, 7.996, 16.82], [6.16, 2.882, 20.65], [7.989, 4.324, 16.837], [5.523, 4.322, 13.764], [4.963, 1.871, 14.253], [4.798, 8.1, 18.441], [3.412, 1.721, 14.014], [7.795, 0.916, 13.652], [9.926, 6.375, 13.391], [2.737, 4.761, 15.134], [10.455, 0.848, 15.01], [5.243, 5.602, 12.948], [11.017, 8.532, 15.357], [2.002, 7.267, 13.682], [3.62, 9.918, 15.536], [10.047, 8.007, 18.563], [7.66, 4.673, 18.77], [8.338, 9.994, 13.193], [9.305, 1.862, 15.316], [6.161, 1.303, 16.557], [2.533, 9.657, 16.807]]}, "notes_on_the_results": {"known_limit": "Where our DFT code holds a lanthanide's 4f shell in the core, it uses pslibrary's PAW files with an added f projector. That projector was set by agreement with VASP, so a repeat in VASP isn't wholly independent. "}, "run_times": ["melt and quench of 2 cells with the learned potential PET-MAD, 64 runs (161 atoms): 2,638 to 6,477 s each on 4 vCPUs (AMD EPYC, Intel Xeon).", "r²SCAN relaxation in our DFT code, 128 runs (161 atoms): 132 to 972 s each on 16 vCPUs (AMD EPYC, Intel Xeon).", "HSE06 single point in our DFT code, 4 runs (161 atoms): 801 to 875 s each on 16 vCPUs (AMD EPYC, Intel Xeon)."]}